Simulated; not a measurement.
{"formula": "Ir2PtZn8", "space_group": "Cmmm", "property": "relaxed structure and formation energy", "method": {"name": "r²SCAN", "program": "our DFT code", "known_error": "On alloys and other crystals with few anions or none in our tests, it missed measured formation enthalpies by 0.05 eV per atom and volumes by 1.5% on average. Its competing phases and elements may have used any of our builds. Put on one zero, their energies agreed within 0.13 meV per atom in nine of ten, but about one magnetic run in fifty ended in another state."}, "notes": ["A learned potential took the relaxation's first steps, and DFT finished it. No distortion of lower symmetry was looked for, except any that an order of spins or orbitals brings, so the crystal may be unstable against one.", "The values with spin–orbit coupling rest on a further run, with no atom moved. All the others leave it out. In our tests on six compounds, our DFT code and VASP differed by 0.01 eV per atom on average in the coupling's effect on the formation energy.", "The hull is built from a list of measured and predicted phases of these elements, in the same method. Most of those were relaxed by a learned potential and then loosely by DFT, which in a few left the potential's cell as it was.", "In our tests the cohesive energies of 22 transition metals missed by 0.4 eV per atom on average, and a compound carries its elements' errors in proportion.", "The states at the Fermi level are averaged over about 0.1 eV.", "A label such as Zn1 counts that element's sites, in the structure's order.", "The formation energy is relative to fcc Ir, fcc Pt and hcp Zn.", "Our list of phases has no other structure of this formula, so none was compared."], "values": {"formation_energy_eV_per_atom": -0.266, "energy_above_hull_meV_per_atom": 81, "cohesive_energy_eV_per_atom": 3.15, "band_gap_eV": 0.0, "states_at_fermi_level_per_eV_per_atom": 0.39, "unenhanced_sommerfeld_coefficient_mJ_per_K2_per_mol_of_atoms": 0.93, "density_g_per_cm3": 11.18, "volume_Å3_per_atom": 14.88, "magnetic_order": "none", "formation_energy_with_spin_orbit_eV_per_atom": -0.256, "band_gap_with_spin_orbit_eV": 0.0, "states_at_fermi_level_with_spin_orbit_per_eV_per_atom": 0.4, "dimensions_of_bonding": 3, "is_polar": false, "nearest_neighbours_Å": {"Ir–Zn": 2.45, "Pt–Zn": 2.51, "Zn–Zn": 2.59}, "neighbours": {"Ir": "10 Zn at 2.45 to 2.76 Å and 1 Ir at 2.53 Å", "Pt": "12 Zn (2 at 2.51, 2 at 2.58 and 8 at 2.81 Å) [cuboctahedron]", "Zn1": "1 Pt at 2.58 Å, 7 Zn (1 at 2.62, 4 at 2.80 and 2 at 2.88 Å) and 4 Ir at 2.76 Å", "Zn2": "2 Ir at 2.45 Å, 1 Pt at 2.51 Å and 6 Zn (4 at 2.69 and 2 at 2.88 Å)", "Zn3": "7 Zn at 2.59 to 2.80 Å, 2 Ir at 2.60 and 2.75 Å and 2 Pt at 2.81 Å"}, "lowest_mixture_of_other_formulas": [{"formula": "Ir4Zn9", "space_group": "I4/mmm", "share_of_atoms": 0.455, "formation_energy_eV_per_atom": -0.305, "structure_is_from": "our own calculations"}, {"formula": "PtZn3", "space_group": "I4/mmm", "share_of_atoms": 0.364, "formation_energy_eV_per_atom": -0.441, "structure_is_from": "the Materials Project"}, {"formula": "Ir3Zn10", "space_group": "Cm", "share_of_atoms": 0.182, "formation_energy_eV_per_atom": -0.266, "structure_is_by_analogy": true}], "energy_above_that_mixture_meV_per_atom": 81}, "structure": {"cell": {"a": 7.775, "b": 10.149, "c": 4.149}, "sites": [["Ir", "4i", 0, 0.1248, 0], ["Pt", "2c", 0.5, 0, 0.5], ["Zn", "4h", 0.1683, 0, 0.5], ["Zn", "4j", 0, 0.2531, 0.5], ["Zn", "8p", 0.1664, 0.3644, 0]], "relaxed_in": "r²SCAN", "before_relaxation": {"source": "a calculated one from the Alexandria database", "space_group": "Cmmm", "cell": {"a": 7.89, "b": 10.353, "c": 4.157}, "sites": [["Ir", "4i", 0, 0.1247, 0], ["Pt", "2c", 0.5, 0, 0.5], ["Zn", "4h", 0.1684, 0, 0.5], ["Zn", "4j", 0, 0.2546, 0.5], ["Zn", "8p", 0.1676, 0.3637, 0]]}}, "notes_on_the_results": {"notes": ["No lower state came from starting with parallel or opposed spins."]}, "run_times": {"relaxation_and_ground_state": ["The learned potential PET-MAD, first guess at the structure, which DFT may not use (11 atoms): 17 s on 4 vCPUs (AMD EPYC).", "Our DFT code, r²SCAN single point, 7 runs (11 atoms): from 8 s (216 k-points, light settings) to 52 s (216 k-points, spin-polarised, light settings) on 4 vCPUs, summing to 3.1 min.", "Our DFT code, r²SCAN single point, 4 runs (22 atoms, 108 k-points, spin-polarised, light settings): 14 to 18 s each on 16 vCPUs (AMD EPYC), summing to 63 s.", "Our DFT code, r²SCAN relaxation, 2 runs (11 atoms): 11 s (540 k-points, 4 steps) and 12 s (240 k-points, 6 steps) on 16 vCPUs (AMD EPYC).", "Our DFT code, r²SCAN single point with band energies (11 atoms, 250 k-points, bands at 247 k-points): 17 s on 16 vCPUs (AMD EPYC).", "Our DFT code, r²SCAN single point with density of states (11 atoms, 147 k-points, 1,176-point k-mesh for the density of states): 13 s on 16 vCPUs (AMD EPYC).", "Our DFT code, r²SCAN+SOC single point with density of states (11 atoms, 147 k-points, 1,176-point k-mesh for the density of states): 29 s on 16 vCPUs (AMD EPYC).", "Together these used 52 vCPU-minutes."]}}